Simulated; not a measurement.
{"formula": "NbRhCuGa", "space_group": "F-43m", "property": "spin–orbit splittings at the band edges", "method": {"name": "r²SCAN with spin–orbit coupling", "program": "dft", "known_error": "In our tests on 11 semiconductors with no atom heavier than tellurium, r²SCAN's split-off energies were typically 5% under the measured ones (in Carrier and Wei, arXiv:cond-mat/0403409), while its gaps are usually too narrow, and its spin splittings have had only one test against measurement (Sakano et al., arXiv:1205.3005)."}, "notes": ["The bands, and so the gap, were made self-consistent with spin–orbit coupling, with no atom moved.", "Coordinates of k are in the reciprocal axes of the conventional cell.", "The remaining notes are on the crystal's structure and ground state.", "In an intermetallic compound, boride, carbide or silicide of a transition metal, the gap in r²SCAN can be too wide as well as too narrow."], "structure": {"cell": {"a": 6.133}, "sites": [["Nb", "4a", 0, 0, 0], ["Rh", "4c", 0.25, 0.25, 0.25], ["Cu", "4d", 0.75, 0.75, 0.75], ["Ga", "4b", 0.5, 0.5, 0.5]], "relaxed_in": "r²SCAN", "starting_structure": "a calculated one from the Open Quantum Materials Database"}, "values": {"r²SCAN_gap_without_the_coupling_eV": 0.18, "r²SCAN_gap_with_the_coupling_eV": 0.18, "valence_top_at": "near k = (0.42, 0.42, 0)", "conduction_bottom_at": "X", "valence_spin_splitting_meV": 5, "conduction_spin_splitting_meV": 0, "conduction_spin_splitting_coefficient_α_eV_Å": "under 0.05"}, "ground_state": {"method": "r²SCAN", "program": "dft", "energy_above_hull_meV_per_atom": 96, "magnetic_order": "none"}, "notes_on_the_results": {"notes": ["Without the coupling, neither edge is a threefold level that lies clear of the other bands, so no split-off energy is given.", "Spins at the valence edge: the band's two branches lie 4.5 meV apart. The edge is a valley away from the k-points at which time reversal makes them meet, so it has no linear coefficient. Of such points the band comes nearest to the edge at L, 39 meV lower, near which its branches part by 2αk, with α of 0.07 eV Å across [1 1 1] and next to nothing along it.", "Spins at the conduction edge: the band's two branches lie within 1 meV of each other. Near X they have no splitting that is linear in k, or one with a coefficient under 0.05 eV Å. The fit gives about 0.015, which is too small to be resolved here."]}, "run_times": {"this_property": ["r²SCAN+SOC single point with band energies (4 atoms, 6×6×6 k-mesh, with a search for the band edges over many further k-points): 11 s on 4 vCPUs (Intel Xeon)."]}}